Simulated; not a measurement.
{"formula": "Ca11Si4O18S", "space_group": "I4/mmm", "property": "band gap under pressure", "method": {"name": "r²SCAN, from cells of slightly less and more volume with the shape and atoms relaxed, at 0 K", "program": "dft", "known_error": "In our tests of r²SCAN on nine mostly stiff crystals without moments, the gap's dE/d ln V was on average 1.0 eV from the measured one and its dE/dP 7 meV per GPa, though a soft crystal's error per GPa can be many times that."}, "notes": ["The remaining notes are on the crystal's structure and ground state.", "A measured crystal that otherwise matches it is reported with a distortion to a lower symmetry, which the calculated one lacks.", "The gap in r²SCAN is typically 20 to 30% too narrow, by our tests."], "caution": "Some of these results are doubtful; see the notes after them.", "structure": {"cell": {"a": 10.425, "c": 8.829}, "sites": [["Ca", "2a", 0, 0, 0], ["Ca", "4c", 0, 0.5, 0], ["Ca", "16n", 0, 0.2492, 0.3011], ["Si", "8h", 0.2107, 0.2107, 0], ["O", "4d", 0, 0.5, 0.25], ["O", "16l", 0.1813, 0.3642, 0], ["O", "16m", 0.1446, 0.1446, 0.149], ["S", "2b", 0, 0, 0.5]], "relaxed_in": "r²SCAN", "starting_structure": "a measured one from the Crystallography Open Database"}, "values": {"gap_slope_with_pressure_meV_per_GPa": 26.2, "gap_slope_with_log_volume_eV": -2.85, "least_direct_gap_slope_with_log_volume_eV": -2.85, "hydrostatic_bulk_modulus_GPa": 109}, "ground_state": {"method": "r²SCAN", "program": "dft", "energy_above_hull_meV_per_atom": 21, "band_gap_eV": 4.18, "magnetic_order": "none"}, "notes_on_the_results": {"notes": ["With 2% less and more volume (steps of 0.02 in ln V), and the shape and atoms relaxed, the pressure changes by +2.27 and −2.08 GPa, which is a bulk modulus of 109 GPa. Each 1% of volume changes a by 0.35% and c by 0.30%.", "The r²SCAN gap changes by +56 meV when squeezed and by −57 meV when stretched, so dE/d ln V is −2.85 eV and dE/dP is 26.2 meV per GPa.", "The least direct gap changes by +57 meV when squeezed and by −57 meV when stretched, so its dE/d ln V is −2.85 eV and its dE/dP is 26.2 meV per GPa.", "Its elastic constants didn't settle whether the structure is mechanically stable, and these results are for it with its symmetry kept.", "The remaining notes are on the crystal's structure and ground state.", "The crystal's relaxation began in space group I-4m2 with 34 atoms in the primitive cell, and ended within 0.03 Å of the higher symmetry of space group I4/mmm."]}, "run_times": {"this_property": ["r²SCAN relaxation in a fixed cell, 5 runs (34 atoms, 5×5×5 k-mesh): from 12 s (1 step) to 27 s (5 steps) on 16 vCPUs (AMD EPYC), summing to 93 s.", "r²SCAN single point with band energies, 3 runs (34 atoms, 3×3×3 k-mesh, bands at 29 k-points): 8 to 11 s each on 16 vCPUs (AMD EPYC), summing to 28 s.", "Together these used 32 vCPU-minutes."]}}